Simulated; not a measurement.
{"formula": "Cd2SnSiAs4", "space_group": "I-4", "property": "Seebeck coefficient against doping and temperature", "of": {"carriers": "holes"}, "method": {"name": "Boltzmann equation at a constant relaxation time, on r²SCAN's bands with spin–orbit coupling and without rVV10", "program": "The DFT code and BoltzTraP2 26.3.1", "known_error": "In our tests on 18 doped crystals with gaps under 1 eV in r²SCAN, it missed 76 measured coefficients by 24 μV/K in the median, and nine in ten by under 100."}, "notes": ["BoltzTraP2 interpolated the bands from 278 k-points that symmetry leaves distinct, and misses further points near the edges by about 3 meV.", "The undoped values hang on the gap, and the coefficient above all on the assumption that electrons and holes have the same relaxation time. At 300 and 600 K they hold only for a perfect crystal, since a real one's defects can outnumber so few carriers. At 300 K the coefficient can be tens of μV/K off, since the sums count no state over 18 kT from the Fermi level.", "Each mass is that of one parabolic band with as many holes and the same conductivity or Seebeck coefficient. Those are of the holes alone, and count the undoped crystal's own among them.", "The values without an axis are for grains of all orientations side by side.", "While one sign of carrier conducts, the coefficient depends on how the relaxation time changes with energy, and not on its length. The second set of values has scattering in proportion to the density of states, which in doped crystals missed measurements by more, nearly always falling short, and sometimes had the wrong sign.", "Doping only moves the Fermi level in the static crystal's bands, which is crude at 10²¹ per cm³. Phonon drag and polarons are left out, and whether the crystal can be so doped or so heated isn't calculated."], "caution": "Some of these results are doubtful; see the notes after them.", "values": {"net_doping_per_cm3": [1e+18, 1e+19, 1e+20, 1e+21], "seebeck_coefficient_microvolt_per_K": {"300 K": [451, 268, 129, 47], "600 K": [576, 398, 219, 91], "900 K": [35, 450, 282, 125]}, "seebeck_coefficient_with_scattering_by_density_of_states_microvolt_per_K": {"300 K": [320, 148, 59, 9], "600 K": [-27, 268, 121, 21], "900 K": [-320, -170, 161, 44]}, "seebeck_coefficient_by_axis_microvolt_per_K": {"a": {"300 K": [468, 280, 128, 48], "600 K": [577, 399, 218, 92], "900 K": [19, 448, 281, 126]}, "c": {"300 K": [426, 250, 132, 47], "600 K": [575, 396, 222, 89], "900 K": [66, 452, 283, 123]}}, "conductivity_over_relaxation_time_1e18_per_ohm_m_s": {"300 K": [0.063, 0.6, 5.3, 42], "600 K": [0.053, 0.52, 4.9, 39], "900 K": [0.13, 0.46, 4.3, 35]}, "conductivity_over_relaxation_time_by_axis_1e18_per_ohm_m_s": {"a": {"300 K": [0.056, 0.55, 5.2, 39], "600 K": [0.05, 0.49, 4.7, 37], "900 K": [0.13, 0.43, 4.1, 33]}, "c": {"300 K": [0.077, 0.69, 5.6, 47], "600 K": [0.058, 0.57, 5.3, 44], "900 K": [0.13, 0.5, 4.7, 39]}}, "undoped_seebeck_coefficient_microvolt_per_K": {"300 K": -701, "600 K": -335, "900 K": -216}, "undoped_seebeck_coefficient_with_scattering_by_density_of_states_microvolt_per_K": {"300 K": -873, "600 K": -413, "900 K": -257}, "undoped_seebeck_coefficient_by_axis_microvolt_per_K": {"a": {"300 K": -725, "600 K": -344, "900 K": -223}, "c": {"300 K": -655, "600 K": -319, "900 K": -200}}, "undoped_conductivity_over_relaxation_time_1e18_per_ohm_m_s": {"300 K": 3.3e-05, "600 K": 0.019, "900 K": 0.2}, "undoped_conductivity_over_relaxation_time_by_axis_1e18_per_ohm_m_s": {"a": {"300 K": 3.2e-05, "600 K": 0.019, "900 K": 0.2}, "c": {"300 K": 3.4e-05, "600 K": 0.019, "900 K": 0.2}}, "undoped_carriers_of_each_sign_per_cm3": {"300 K": 58000000000000.0, "600 K": 3.9e+16, "900 K": 5e+17}, "fermi_level_below_the_valence_band_top_eV": {"300 K": [-0.06, 0.01, 0.1, 0.29], "600 K": [-0.2, -0.08, 0.06, 0.27], "900 K": [-0.36, -0.19, -0.01, 0.24]}, "conductivity_mass_in_electron_masses": {"300 K": [0.45, 0.47, 0.53, 0.68], "600 K": [0.54, 0.55, 0.57, 0.72], "900 K": [0.63, 0.63, 0.65, 0.8]}, "seebeck_mass_in_electron_masses": {"300 K": [0.72, 0.79, 1.1, 1.6], "600 K": [1.1, 1.1, 1.2, 1.6], "900 K": [1.3, 1.3, 1.4, 1.6]}, "highest_power_factor_over_relaxation_time_1e10_W_per_m_K2_s": {"300 K": 9.8, "600 K": 33, "900 K": 56}, "doping_at_that_power_factor_per_cm3": {"300 K": 3e+20, "600 K": 7e+20, "900 K": 8e+20}, "seebeck_coefficient_at_that_power_factor_microvolt_per_K": {"300 K": 84, "600 K": 107, "900 K": 141}, "with_a_coefficient_of_at_least_100_microvolt_per_K": {"highest_power_factor_over_relaxation_time_1e10_W_per_m_K2_s": {"300 K": 9.6}, "doping_at_that_power_factor_per_cm3": {"300 K": 2e+20}, "seebeck_coefficient_at_that_power_factor_microvolt_per_K": {"300 K": 101}}, "gap_of_these_bands_eV": 0.53}, "structure": {"cell": {"a": 6, "c": 11.447}, "sites": [["Cd", "2a", 0, 0, 0], ["Cd", "2c", 0, 0.5, 0.25], ["Sn", "2b", 0, 0, 0.5], ["Si", "2d", 0, 0.5, 0.75], ["As", "8g", 0.2279, 0.2697, 0.6333]], "relaxed_in": "r²SCAN+rVV10", "starting_structure": "a calculated one, made by putting other elements into a structure from the Materials Project or the Crystallography Open Database and relaxing it with the learned potential PET-OMat"}, "ground_state": {"method": "r²SCAN+rVV10", "program": "dft", "energy_above_hull_meV_per_atom": 2, "magnetic_order": "none"}, "notes_on_the_results": {"notes": ["The undoped crystal's own electrons and holes change the coefficient by 10 μV/K or more up to 10¹⁸ per cm³ at 600 K and up to 10¹⁹ at 900 K, and the second set's often at heavier doping and lower temperature too. Those values hang on the gap, and on giving electrons and holes the same relaxation time. r²SCAN usually makes a gap too narrow. HSE06 gives these bands a gap of 0.89 eV.", "The bands have a gap of 0.53 eV, against a gap of 0.60 eV without spin–orbit coupling.", "Within 0.3 eV of their top, the valence bands have maxima at Γ (one valley).", "The highest power factor is sought among the dopings of 10¹⁷ to 10²¹ per cm³ that give the coefficient the carriers' own sign, and leave the Fermi level within 0.5 eV of the gap. At 300 K its coefficient is under 100 μV/K in size, so the carriers' own conduction of heat would leave a poor thermoelectric.", "The remaining notes are on the crystal's structure and ground state.", "At its size, the gap in r²SCAN+rVV10 is typically 20 to 40% too narrow, by our tests, and can be under half the real one."]}, "run_times": {"this_property": ["r²SCAN single point, 2 runs (8 atoms): 10 s (4×4×4 k-mesh) and 17 s (200 k-points) on 4 vCPUs (AMD EPYC).", "r²SCAN single point with band energies, 2 runs (8 atoms, 5×5×5 k-mesh): 11 s (bands at 3 k-points) and 34 s (bands at 97 k-points) on 4 vCPUs (AMD EPYC).", "r²SCAN+SOC single point with band energies, 4 runs (8 atoms, 5×5×5 k-mesh): from 20 s (bands at 21 k-points) to 57 s (bands at 145 k-points) on 16 vCPUs (AMD EPYC), summing to 2.4 min.", "BoltzTraP2, band interpolation and Boltzmann transport (8 atoms, 12 bands, 278 irreducible k-points): 10 s on 4 vCPUs (AMD EPYC).", "BoltzTraP2, band interpolation and search for valleys (8 atoms, 12 bands, 278 irreducible k-points): 10 s on 4 vCPUs (AMD EPYC).", "Together these used 45 vCPU-minutes."]}}